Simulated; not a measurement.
{"formula": "NaSm2US6", "space_group": "R3", "property": "refractive index and optical absorption", "method": {"name": "r²SCAN+rVV10 by independent particles, moved to HSE06's gap, without excitons, local fields, phonons or spin–orbit coupling", "program": "our DFT code", "known_error": "We have no test on magnets or with 4f electrons held in the core, and in our tests on 54 other crystals with direct gaps over 1.2 eV, it missed the refractive index measured below the gap by 3% on average."}, "notes": ["Spin–orbit coupling, which is left out, splits a partly filled f shell, and may change the gap and this spectrum markedly.", "The onsets share the error of HSE06's gap. We have no test on such magnets, and in our tests on four magnetic dioxides of actinides HSE06 missed the measured gap by 0.3 eV on average.", "The remaining notes are on the crystal's structure and ground state.", "Sm is calculated as trivalent, with its 4f electrons held in the core, so their moment and levels are left out. Its PAW file is pslibrary's, regenerated with an added f projector that was set by agreement with VASP.", "Sm's empty 4f level may really lie below the conduction band, and narrow the gap.", "A partly filled 5f shell has several states in r²SCAN, and a calculation can end in one that is up to 0.1 eV per atom above the lowest, with another gap and another ranking of the magnetic orders.", "The ground state's moments on uranium are the spins alone, without the orbital moments that spin–orbit coupling brings. The real moments on uranium, and their order, may be quite different, or they may vanish.", "r²SCAN puts the filled 5f levels of uranium too high and the empty ones too low, so the real gap may be much wider than r²SCAN's.", "With spin–orbit coupling a gap in r²SCAN+rVV10 is usually too narrow, so it needn't be nearer the real one than the gap without.", "The ground state's values with spin–orbit coupling are our DFT code's without it, plus the changes that VASP finds in r²SCAN, since our DFT code can't add it with our PAW files that hold 4f electrons in the core.", "r²SCAN+rVV10 can choose the wrong magnetic order, or give one to a crystal that really has none."], "caution": "Some of these results are doubtful; see the notes after them.", "structure": {"cell": {"a": 6.969, "c": 18.455}, "sites": [["Na", "3a", 0, 0, 0], ["Sm", "3a", 0, 0, 0.2052], ["Sm", "3a", 0, 0, 0.717], ["U", "3a", 0, 0, 0.5156], ["S", "9b", 0.0046, 0.3688, 0.7748], ["S", "9b", 0.0502, 0.6764, 0.2731]], "relaxed_in": "r²SCAN+rVV10", "starting_structure": "a calculated one from the Alexandria database"}, "values": {"refractive_index_at_long_wavelengths": 2.31, "electronic_permittivity": 5.34, "refractive_index_at_589_nm": 2.43, "refractive_index_at_589_nm_by_polarisation": {"across c": 2.44, "along c": 2.42}, "birefringence_at_long_wavelengths": 0.018, "birefringence_at_589_nm": 0.017, "abbe_number": 14, "onset_of_direct_absorption_at_1_per_μm_eV": 3.28, "onset_above_band_gap_eV": 0.42, "onset_of_direct_absorption_at_10_per_μm_eV": 3.65, "direct_absorption_at_589_nm_per_μm": 0, "efficiency_of_an_ideal_solar_cell_0.5_μm_thick_by_direct_absorption_percent": 2.4}, "ground_state": {"method": "r²SCAN+rVV10", "program": "our DFT code", "energy_above_hull_meV_per_atom": 78, "magnetic_order_without_4f_moments": "antiferromagnetic", "kind_of_order_is_decided_in_this_method": false}, "notes_on_the_results": {"notes": ["Every transition is moved up by 1.42 eV, which makes the least direct gap 2.87 eV, as in HSE06. That is also its band gap, to within 0.02 eV.", "The transition across r²SCAN+rVV10's least direct gap is forbidden or nearly so: its Kane energy 2|p|²/m is under 0.01 eV. The first transition at that point whose mean Kane energy is 1 eV or more lies 2.75 eV higher.", "Direct absorption that is under 1 per μm, but can still matter in a thick piece, begins at the least direct gap of 2.87 eV.", "Some polarisation reaches 1 per μm at 3.28 eV, but from 3.31 to 3.49 eV none does, and only at 3.51 eV do they all. By axis, it is first reached at 3.28 eV across c and 3.49 eV along c. In between, the strongest absorption falls back to 0.06 per μm, at 3.46 eV.", "Up to 10 eV, the mean ε₂, smoothed by 0.1 eV, has peaks of 5.0 at 4.1 eV, 7.0 at 6.0 eV and 5.9 at 8.5 eV.", "Sunlight (AM1.5G) offers 2.7 mA/cm² above the band gap of 2.86 eV, of which a film 500 nm thick on a mirror, with no reflection at its front, absorbs 1.0. With only the radiative loss of a perfect absorber with that gap, a film's efficiency would be 2.4%.", "In a magnet one shift for all transitions is crude, and those within an ion's own shell, which colour many such crystals, are missing. With uranium, spin–orbit coupling could lower the edge by anything from almost nothing to about 1.2 eV, and no value from this spectrum is corrected for that. If p, d or f levels of uranium form a band edge, spin–orbit coupling mixes them, which can brighten a weak or forbidden transition, though not one that parity forbids, and can shrink the spread between polarisations. The 4f electrons of Sm are held in the core, so every transition from or to them is missing, and the real crystal can absorb light below these onsets. r²SCAN+rVV10 misplaces the f levels of uranium, so the transitions from or to them are unreliable.", "A weaker band lies below the main absorption, and the onset at 1 per μm may be either's.", "The remaining notes are on the crystal's structure and ground state.", "The magnetic order is undecided, since the lowest states are too close to rank with confidence.", "The gap depends on the order: in r²SCAN+rVV10 and on the same k-points, another state, with a net moment of 1.0 μB per formula unit, has a gap that is 0.05 eV narrower.", "The ground state's band edges weren't searched for again with spin–orbit coupling, so its gap with that may be too wide."]}, "run_times": {"this_property": ["Our DFT code, HSE06 single point with band energies (20 atoms, 16 k-points, bands at 2 k-points, spin-polarised): 4.4 min on 16 vCPUs (AMD EPYC).", "Our DFT code, HSE06 single point with band energies (20 atoms, 16 k-points, bands at 2 k-points, spin-polarised): 2.2 min on 32 vCPUs (AMD EPYC).", "Our DFT code, PBEsol+U single point, 2 runs (20 atoms, 16 k-points, spin-polarised): 11 to 13 s each on 4 vCPUs (AMD EPYC).", "Our DFT code, PBEsol+U search for the lowest filling of the orbitals (20 atoms, 16 k-points, spin-polarised, light settings): 11 s on 4 vCPUs (AMD EPYC).", "Our DFT code, r²SCAN+rVV10 single point with independent-particle optics, 2 runs (20 atoms, 81 k-points, spin-polarised): 1.9 min (1 k-point for the optics, 75 empty bands) and 14 min (138 empty bands, k·p interpolation between the k-points) on 16 vCPUs.", "Together these used 6.6 vCPU-hours."]}}